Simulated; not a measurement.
{"formula": "La8Zn", "space_group": "I4/mmm", "property": "plasma frequency and Fermi velocity", "method": {"name": "r²SCAN", "program": "The DFT code and BoltzTraP2 26.3.1", "known_error": "In our tests on 28 metals, its plasma frequencies missed the measured ones by 13% in the median and were mostly too high, most of all in the magnets Fe and FeSn, at 1.7 and 2.6 times the measured."}, "notes": ["BoltzTraP2 interpolated the bands from 1170 irreducible k-points. The sums over the Fermi surface are at 300 K, without spin–orbit coupling. The plasma frequency is Drude's, unscreened. All electrons are taken to have one mean free path λ, which isn't calculated. Correlations that make electrons heavier are left out."], "values": {"plasma_frequency_eV": 3.31, "rms_fermi_velocity_1e5_m_per_s": 3.24, "resistivity_times_mean_free_path_1e-16_ohm_m2": 15.5, "lowest_plasma_frequency_eV": 3.0, "highest_plasma_frequency_eV": 3.87, "resistivity_times_mean_free_path_along_best_axis_1e-16_ohm_m2": 11.8, "resistivity_times_mean_free_path_along_worst_axis_1e-16_ohm_m2": 18.5}, "structure": {"cell": {"a": 10.954, "c": 5.067}, "sites": [["La", "8h", 0.3312, 0.3312, 0], ["La", "8i", 0.3088, 0, 0], ["Zn", "2a", 0, 0, 0]], "relaxed_in": "r²SCAN", "starting_structure": "a calculated one from the Alexandria database"}, "ground_state": {"method": "r²SCAN", "program": "dft", "energy_above_hull_meV_per_atom": 82, "magnetic_order": "none"}, "notes_on_the_results": {"notes": ["The plasma frequency is 3.00 eV in the ab plane and 3.87 along c, with a root mean square of 3.31. On their own k-mesh, these sums have 1.35 states per eV and atom at the Fermi level.", "The resistivity times λ is 18.5 × 10⁻¹⁶ Ω m² in the ab plane and 11.8 along c, with a harmonic mean of 15.5."]}, "run_times": {"this_property": ["r²SCAN single point with band energies (9 atoms, 160 k-points, bands at 42 k-points): 33 s on 4 vCPUs (Intel Xeon).", "r²SCAN single point with band energies, 8 runs (9 atoms, 160 k-points): from 23 s (bands at 210 k-points) to 79 s (bands at 1,170 k-points) on 16 vCPUs (Intel Xeon), summing to 5.7 min.", "BoltzTraP2, band interpolation and Boltzmann transport, 5 runs (9 atoms): from 2 s (11 bands, 78 irreducible k-points) to 10 s (10 bands, 1,170 irreducible k-points) on 4 vCPUs (AMD EPYC), summing to 23 s.", "Together these used 94 vCPU-minutes."]}}